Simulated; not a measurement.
{"material": "amorphous Ti₆₆La₃₄ oxide", "nominal_atomic_percent": {"La": 12.01, "O": 64.66, "Ti": 23.32}, "how_its_cells_were_made": "The learned potential PET-MAD-S 1.6 cooled 6 melts of about 100 atoms (starting temperature 3200 to 4100 K) at 70 to 90 K/ps, with its pressure corrected to DFT's, to 45% of their starting temperature, and then to 300 K in a few ps. VASP, in r²SCAN+rVV10 without spin, then relaxed each glass's atoms and volume at 0 K. Springs kept the hot anions from pairing. So fast a quench leaves more disorder than a real glass has, and the composition may really crystallise or unmix.", "cells": 6, "density": {"method": "The volume that VASP's r²SCAN+rVV10 gave after the learned potential's quench.", "known_error": "It was 4% from the measured density (root mean square) in 45 oxide glasses and dense films.", "g_per_cm3": 4.9}, "thermal_conductivity": {"method": "Calculated by the harmonic theory of Allen and Feldman, in r²SCAN+rVV10 without spin, by our plane-wave PAW DFT code. That relaxed each cell's atoms again at its volume, to 0.003 eV/Å, and found its force constants by perturbation theory, at 500 eV and Γ. They were interpolated to 4×4×4 wavevectors, with the long-ranged forces of the Born charges. A mode's diffusivity sums its couplings to the others by the heat flux, and we gave that sum's delta function a Gaussian's standard deviation of 1.1 meV, which is four spacings of the lower half of the modes. The modes have Bose–Einstein statistics, and the structure is frozen at every temperature. Anharmonicity, the long free paths of sound waves, any electrons' heat and a film's interfaces are left out.", "known_error": "It usually reads low, and it failed its check on films. For about 55 bulk oxide glasses at room temperature, it gave a median 0.8 of the measured value, and 0.65 to 1.1 for eight in ten. About a quarter of those were measured as diffusivities, which we multiplied by our own heat capacities. For 19 oxide and nitride films the median was 0.8 too, but that range was 0.5 to 1.6, and it predicted the changes between one laboratory's films no better than assuming none. In–Zn and In–Ga–Zn oxides read 0.45 to 0.75, and no oxide of Hf or Zr could be checked. Other temperatures are nearly unchecked, and the cold values can be much lower still, as Si₃N₄'s was at 100 K.", "numerical_tests": "In tests on three to fourteen oxide cells each, other k-points, a higher cutoff or HSE06 moved the value at 300 K by under 2%. Twice the atoms moved Al₂O₃'s by 2%, and SiO₂'s by −1 ± 8%. VASP's force constants, with our own sum, agreed within 3% in two cells.", "at_300_k_w_per_m_k": 0.891, "its_standard_error_over_the_cells": 0.01, "by_cell_at_300_k_w_per_m_k": {"1": 0.932, "2": 0.871, "3": 0.929, "4": 0.853, "5": 0.906, "6": 0.856}, "thermal_diffusivity_at_300_k_mm2_per_s": 0.367, "by_temperature_w_per_m_k": {"100 K": 0.423, "150 K": 0.601, "200 K": 0.731, "250 K": 0.824, "300 K": 0.891, "400 K": 0.975, "500 K": 1.02, "600 K": 1.05}}, "minimum_thermal_conductivity": {"method": "Cahill and Pohl's formula, for comparison, with the speeds of sound from Voigt's averages of VASP's r²SCAN+rVV10 elastic constants. For those a learned potential proposed how the ions follow a strain.", "known_error": "For about 75 oxides and nitrides, the value at 300 K was a median 1.0 times the measured one, and 0.7 to 1.6 for eight in ten. Such cells' Young's moduli average about a fifth under the measured ones, so the speeds are probably a tenth low.", "longitudinal_and_transverse_speeds_km_per_s": [5.61, 2.82], "at_300_k_w_per_m_k": 0.99, "at_high_temperature_w_per_m_k": 1.1}, "thermodynamics": {"method": "Our harmonic sums over the same r²SCAN+rVV10 modes of our DFT code, at constant volume.", "known_error": "They weren't checked against measurements. They leave out anharmonicity, expansion, the glass transition and the configurational entropy.", "heat_capacity_j_per_g_k": {"100 K": 0.203, "150 K": 0.31, "200 K": 0.391, "250 K": 0.451, "300 K": 0.495, "400 K": 0.551, "500 K": 0.583, "600 K": 0.602}, "vibrational_entropy_at_300_k_j_per_k_and_mole_of_atoms": 19.9, "zero_point_energy_mev_per_atom": 67.8}, "vibrations": {"method": "Our sums over the same harmonic r²SCAN+rVV10 modes and Allen–Feldman diffusivities of our DFT code, with the cells pooled. A participation ratio is 1 where all atoms share a mode's energy equally.", "known_error": "They weren't checked against measurements. In four cells of various glasses, VASP's wavenumbers agreed within about 5 cm⁻¹ (root mean square). So small a cell describes the lowest band poorly, and overstates a localised mode's participation ratio.", "columns": ["per cent of the modes", "their mean diffusivity in mm²/s", "per cent of the conductivity at 300 K", "their mean participation ratio at Γ", "per cent of the infrared intensity at Γ, by the Born charges of every cell"], "by_wavenumber_per_cm": {"0 to 50": [1.6, 0.918, 5.3, 0.13, 0.2], "50 to 100": [7.3, 0.503, 13.0, 0.18, 1.2], "100 to 150": [8.8, 0.412, 12.6, 0.29, 3.0], "150 to 200": [8.9, 0.375, 11.3, 0.45, 5.1], "200 to 250": [9.1, 0.35, 10.3, 0.45, 6.6], "250 to 300": [9.0, 0.334, 9.3, 0.46, 7.5], "300 to 350": [8.2, 0.334, 8.1, 0.43, 10.1], "350 to 400": [7.8, 0.324, 7.0, 0.42, 10.0], "400 to 450": [7.2, 0.311, 5.8, 0.39, 8.6], "450 to 500": [6.2, 0.3, 4.4, 0.34, 8.0], "500 to 550": [4.9, 0.304, 3.3, 0.31, 9.8], "550 to 600": [4.6, 0.309, 2.8, 0.29, 8.8], "600 to 650": [3.9, 0.304, 2.1, 0.3, 7.9], "650 to 700": [3.2, 0.314, 1.6, 0.3, 6.3], "700 to 750": [2.6, 0.296, 1.1, 0.29, 2.2], "750 to 800": [3.1, 0.275, 1.1, 0.23, 2.4], "800 to 850": [2.4, 0.241, 0.7, 0.15, 1.9], "850 to 900": [0.9, 0.159, 0.1, 0.09, 0.5], "900 to 950": [0.2, 0.05, 0.0, 0.04, 0.2]}}, "dielectric_response": {"method": "Perturbation theory in r²SCAN+rVV10 by our DFT code, on a shifted 2×2×2 mesh, with the ions' part from the harmonic modes at Γ. One soft mode can dominate that part in a cell, so these are medians over every cell.", "known_error": "These weren't themselves checked against measurements. In 356 oxide cells both constants were a median 2% above those of a method in VASP, whose static constant erred by about 25% against measured oxides. That one was 1.6 to 1.8 times too high for five of nine films with much La or Zr, and only 0.4 to 0.6 of the four highest measured constants, those of Nb₂O₅, SrTa₂O₆, LaLuO₃ and a bismuth borate.", "electronic_dielectric_constant": 4.86, "static_dielectric_constant": 27.2, "mean_born_charges_e": {"La": 4.41, "O": -2.56, "Ti": 4.81}}, "run_times": ["r²SCAN+rVV10 relaxation, perturbation theory with a field and Allen–Feldman sums in our DFT code, 6 runs (99 to 102 atoms): 538 to 703 s each on 16 vCPUs (AMD EPYC)."]}